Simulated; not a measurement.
{"material": "amorphous Ge₀.₉In₀.₁O₁.₉₅ on InGaP₂", "family": "amorphous insulators on silicon, germanium and other cubic channels", "design": {"channel": "InGaP2", "host": "Ge", "guest": "In", "share": 0.1, "nitrogen": 0}, "what": "one periodic stack of amorphous Ge₀.₉In₀.₁O₁.₉₅ and InGaP₂(001), with two interfaces", "formula": "Ga24In28Ge41O100P40", "method": "A stack is periodic, with two abrupt interfaces on InGaP₂(001), and has no native oxide, interlayer, hydrogen or fixed charge. Both of the channel's faces end in Ga and In. The insulator has just enough extra anions to take the electrons of the faces' cut bonds. The channel is an unstrained, ordered cell of eight atoms, and not a random alloy. The insulator was melted and quenched between the faces by the learned potential PET-MAD, with every mass set to 25 u, under restraints that keep the channel whole, its back bonds free of anions, the anions apart and the film unpolarised. Then r²SCAN relaxed it for up to about eight steps at one k-point, with the channel's inner planes held, and lined up the two sides by the potentials at their atoms. The insulator's edges are medians over 6 cells of the glass alone, which PET-MAD quenched and r²SCAN relaxed. They are from PBE0 with 1/ε∞ of exact exchange, in one snapshot of PET-MAD's zero-point and 300 K vibrations. The channel's edges are HSE06's at r²SCAN's lattice, with the valence edge raised as spin–orbit coupling raises r²SCAN's. The code is our DFT code, but for the channel's lattice and spin–orbit shift and the glass's ε∞, which are VASP's.", "check_against_measurements": {"summary": "This method failed its check, against internal photoemission from one group on 12 channels and photoemission from seven groups on silicon. Between channels, a change in the insulator's conduction edge over the channel's valence edge was 0.68 eV off (root mean square), where 0.5 was allowed and predicting no change gives 0.70. A change of insulator was 0.69 eV off for electrons, against 0.64, and 0.87 for holes, against 0.92. Without silica, both were about twice as far off as predicting no change. Against internal photoemission, the conduction edges of insulators other than silica lay 0.5 eV too low on silicon, on average, and 0.5 eV too high on germanium. Barriers for holes were 0.7 eV too high on average, and Al₂O₃'s and HfO₂'s on silicon 0.9 to 2.3 eV too high. Nine of the alloy channels weren't compared, SiGe among them. The channel's gap, which the barrier for electrons subtracts, is unchecked, as are the density, the permittivity and the bonds.", "properties": {}}, "caveats": ["The potential feels no long-range field, and it sets where the ions near the interface end up, and so the interface's dipole. Melting eight pairs again in r²SCAN moved their mean barriers by up to 0.7 eV, and the standard errors leave that out.", "A stack has a gap if r²SCAN gives it over 0.3 eV at its one k-point. The others are averaged in, and the mean is unsound if they are the majority.", "By our own rule, a cell is partly crystallised if its cations' strongest Bragg peak is over half a perfect crystal's. Glassy ones have 0.15 to 0.4 of it, and some lie between.", "The hybrid's gaps of these glasses can miss those of real films by about 2 eV either way. Silica's is 9.9 eV against a measured 8.9 (Afanas'ev and Stesmans, 2000)."], "this_stack": {"electron_barrier_ev": 1.344, "hole_barrier_ev": 3.186, "r2scan_gap_at_one_k_point_ev": 0.101}, "mean_of_all_stacks": {"electron_barrier_ev": 0.846, "hole_barrier_ev": 3.683, "percent_with_a_gap": 70.0}, "partly_crystallised": false, "strongest_bragg_peak_of_the_cations": 0.213, "mean_atom_of_the_channel_faces": {"bonds_to_insulator_anions": 2.25, "bonds_to_insulator_cations": 0.062, "bonds_along_the_face": 0.0, "share_with_under_four_bonds": 0.0}, "largest_force_left_ev_angstrom": 0.106, "quench_ps": 14.1, "structure_from_learned_potential": {"lattice_angstrom": [[11.355, 0.0, 0.0], [0.0, 11.355, 0.0], [0.0, 0.0, 33.567]], "sites_fractional": [["Ga", 0.0416, 0.0061, 0.4283], ["In", 0.3006, 0.268, 0.4251], ["Ga", 0.0197, 0.5234, 0.4179], ["In", 0.2801, 0.7876, 0.4138], ["Ga", 0.5084, 0.9817, 0.4236], ["In", 0.7465, 0.2284, 0.4277], ["Ga", 0.5036, 0.4981, 0.4092], ["In", 0.6917, 0.7241, 0.437], ["P", 0.127, 0.3694, 0.3841], ["P", 0.403, 0.1295, 0.3779], ["P", 0.1203, 0.8831, 0.377], ["P", 0.3918, 0.6352, 0.3732], ["P", 0.6324, 0.3663, 0.3783], ["P", 0.9021, 0.1249, 0.3854], ["P", 0.6269, 0.8672, 0.3797], ["P", 0.882, 0.642, 0.3842], ["Ga", 0.0047, 0.2525, 0.3406], ["In", 0.2586, 0.0121, 0.3381], ["Ga", 0.9973, 0.752, 0.3395], ["In", 0.249, 0.5, 0.3386], ["Ga", 0.507, 0.2544, 0.3366], ["In", 0.761, 0.004, 0.3409], ["Ga", 0.509, 0.7574, 0.3352], ["In", 0.7627, 0.5088, 0.3399], ["P", 0.1144, 0.125, 0.296], ["P", 0.3856, 0.375, 0.296], ["P", 0.1144, 0.625, 0.296], ["P", 0.3856, 0.875, 0.296], ["P", 0.6144, 0.125, 0.296], ["P", 0.8856, 0.375, 0.296], ["P", 0.6144, 0.625, 0.296], ["P", 0.8856, 0.875, 0.296], ["Ga", 0.0, 0.0, 0.2537], ["In", 0.25, 0.25, 0.2537], ["Ga", 0.0, 0.5, 0.2537], ["In", 0.25, 0.75, 0.2537], ["Ga", 0.5, 0.0, 0.2537], ["In", 0.75, 0.25, 0.2537], ["Ga", 0.5, 0.5, 0.2537], ["In", 0.75, 0.75, 0.2537], ["P", 0.1144, 0.375, 0.2114], ["P", 0.3856, 0.125, 0.2114], ["P", 0.1144, 0.875, 0.2114], ["P", 0.3856, 0.625, 0.2114], ["P", 0.6144, 0.375, 0.2114], ["P", 0.8856, 0.125, 0.2114], ["P", 0.6144, 0.875, 0.2114], ["P", 0.8856, 0.625, 0.2114], ["Ga", 0.0, 0.25, 0.1691], ["In", 0.25, 0.0, 0.1691], ["Ga", 0.0, 0.75, 0.1691], ["In", 0.25, 0.5, 0.1691], ["Ga", 0.5, 0.25, 0.1691], ["In", 0.75, 0.0, 0.1691], ["Ga", 0.5, 0.75, 0.1691], ["In", 0.75, 0.5, 0.1691], ["P", 0.1144, 0.125, 0.1269], ["P", 0.3856, 0.375, 0.1269], ["P", 0.1144, 0.625, 0.1269], ["P", 0.3856, 0.875, 0.1269], ["P", 0.6144, 0.125, 0.1269], ["P", 0.8856, 0.375, 0.1269], ["P", 0.6144, 0.625, 0.1269], ["P", 0.8856, 0.875, 0.1269], ["Ga", 0.9962, 0.0049, 0.0838], ["In", 0.2456, 0.2531, 0.0816], ["Ga", 0.9982, 0.4978, 0.0858], ["In", 0.2426, 0.7565, 0.0841], ["Ga", 0.4969, 0.0025, 0.083], ["In", 0.7421, 0.2581, 0.084], ["Ga", 0.4919, 0.5054, 0.0847], ["In", 0.7444, 0.7587, 0.0842], ["P", 0.1056, 0.3802, 0.0401], ["P", 0.3734, 0.1176, 0.0387], ["P", 0.1026, 0.8777, 0.0419], ["P", 0.3727, 0.6233, 0.0427], ["P", 0.6039, 0.3858, 0.0409], ["P", 0.8741, 0.1295, 0.042], ["P", 0.6096, 0.879, 0.0395], ["P", 0.8781, 0.6212, 0.0481], ["Ga", 0.9683, 0.2727, 0.0001], ["In", 0.256, 0.9581, 0.9951], ["Ga", 0.9896, 0.7339, 0.003], ["In", 0.2107, 0.5371, 0.9977], ["Ga", 0.4983, 0.2425, 0.003], ["In", 0.7309, 0.0192, 0.9967], ["Ga", 0.4759, 0.7534, 0.0007], ["In", 0.7452, 0.5126, 0.0009], ["Ge", 0.2508, 0.0572, 0.9044], ["O", 0.0869, 0.5222, 0.5506], ["O", 0.1159, 0.2594, 0.8437], ["O", 0.3941, 0.8647, 0.9763], ["O", 0.7996, 0.7314, 0.4848], ["In", 0.7599, 0.1563, 0.8446], ["O", 0.9255, 0.4621, 0.4562], ["O", 0.5697, 0.8372, 0.5389], ["O", 0.831, 0.9972, 0.9407], ["O", 0.8362, 0.2442, 0.4804], ["O", 0.2443, 0.2069, 0.9188], ["Ge", 0.9466, 0.6339, 0.6918], ["Ge", 0.4537, 0.8024, 0.6435], ["O", 0.3389, 0.6731, 0.8144], ["O", 0.3446, 0.9086, 0.5143], ["O", 0.4638, 0.6641, 0.5224], ["O", 0.7876, 0.2966, 0.6993], ["O", 0.8573, 0.7785, 0.8872], ["Ge", 0.8083, 0.8382, 0.9321], ["O", 0.4956, 0.9491, 0.6328], ["Ge", 0.7753, 0.6677, 0.8618], ["O", 0.2498, 0.028, 0.7498], ["O", 0.4026, 0.0377, 0.8947], ["O", 0.8091, 0.6806, 0.812], ["O", 0.8129, 0.5835, 0.9485], ["O", 0.1577, 0.0741, 0.4601], ["O", 0.7683, 0.8704, 0.7552], ["Ge", 0.8317, 0.4445, 0.9271], ["O", 0.15, 0.6055, 0.4376], ["O", 0.5879, 0.5732, 0.4492], ["Ge", 0.4444, 0.803, 0.4971], ["In", 0.0598, 0.762, 0.5616], ["O", 0.632, 0.1622, 0.6081], ["O", 0.5787, 0.1412, 0.6856], ["Ge", 0.2771, 0.6623, 0.7664], ["O", 0.8612, 0.8083, 0.9792], ["O", 0.2429, 0.0906, 0.5389], ["O", 0.2502, 0.4404, 0.9498], ["O", 0.5946, 0.1201, 0.4476], ["O", 0.003, 0.0944, 0.7935], ["O", 0.3284, 0.3895, 0.8742], ["Ge", 0.1754, 0.4041, 0.5351], ["O", 0.7984, 0.9994, 0.8151], ["O", 0.1324, 0.9301, 0.6836], ["O", 0.8292, 0.523, 0.8715], ["Ge", 0.9532, 0.4812, 0.5774], ["Ge", 0.689, 0.3987, 0.5697], ["O", 0.9937, 0.912, 0.7479], ["Ge", 0.8023, 0.6425, 0.6154], ["O", 0.553, 0.0804, 0.5305], ["O", 0.3175, 0.7813, 0.666], ["O", 0.5995, 0.0653, 0.842], ["O", 0.1818, 0.9798, 0.9408], ["Ge", 0.1049, 0.4418, 0.7794], ["O", 0.7999, 0.0596, 0.6613], ["Ge", 0.6181, 0.2604, 0.9283], ["O", 0.6989, 0.7221, 0.5902], ["O", 0.6431, 0.6558, 0.7458], ["Ge", 0.2652, 0.3042, 0.8365], ["O", 0.1026, 0.6618, 0.9759], ["O", 0.3738, 0.1666, 0.478], ["Ge", 0.1433, 0.9223, 0.7357], ["O", 0.654, 0.8536, 0.9292], ["Ge", 0.4325, 0.7864, 0.8335], ["O", 0.5348, 0.6621, 0.9595], ["Ge", 0.9143, 0.4057, 0.8487], ["O", 0.5455, 0.8439, 0.4598], ["O", 0.0211, 0.4799, 0.8216], ["Ge", 0.9288, 0.3579, 0.4934], ["O", 0.0126, 0.3572, 0.7483], ["O", 0.1413, 0.1518, 0.6105], ["O", 0.341, 0.707, 0.4655], ["O", 0.7437, 0.9712, 0.5809], ["O", 0.5442, 0.2494, 0.8825], ["Ge", 0.9361, 0.3463, 0.7032], ["O", 0.468, 0.8588, 0.7409], ["Ge", 0.5125, 0.717, 0.7267], ["Ge", 0.5274, 0.1795, 0.4917], ["O", 0.2728, 0.3237, 0.5641], ["O", 0.9366, 0.3592, 0.8993], ["O", 0.2427, 0.3806, 0.7919], ["Ge", 0.7749, 0.7179, 0.763], ["O", 0.6348, 0.6497, 0.8803], ["O", 0.2195, 0.7979, 0.7519], ["Ge", 0.062, 0.1149, 0.8404], ["O", 0.7519, 0.9714, 0.497], ["O", 0.9416, 0.6373, 0.5894], ["In", 0.4887, 0.4895, 0.4971], ["O", 0.9, 0.6544, 0.7403], ["Ge", 0.5167, 0.102, 0.6376], ["O", 0.1542, 0.8257, 0.6062], ["Ge", 0.5645, 0.6878, 0.5652], ["O", 0.2754, 0.4945, 0.506], ["Ge", 0.4708, 0.1288, 0.8597], ["O", 0.3899, 0.1642, 0.6146], ["O", 0.7575, 0.1921, 0.9077], ["O", 0.172, 0.0266, 0.8599], ["O", 0.9986, 0.1782, 0.9564], ["Ge", 0.7331, 0.1486, 0.6984], ["O", 0.3632, 0.1872, 0.8275], ["O", 0.8643, 0.4227, 0.5377], ["Ge", 0.8689, 0.8657, 0.4944], ["O", 0.3641, 0.9185, 0.8171], ["Ge", 0.1673, 0.8042, 0.6563], ["O", 0.9426, 0.8752, 0.5387], ["O", 0.8621, 0.3752, 0.9772], ["O", 0.9438, 0.4836, 0.6795], ["O", 0.9427, 0.9038, 0.4509], ["Ge", 0.2829, 0.0342, 0.4897], ["O", 0.5656, 0.3223, 0.503], ["O", 0.6213, 0.1666, 0.9726], ["O", 0.5019, 0.0669, 0.7678], ["O", 0.3941, 0.6205, 0.7348], ["O", 0.0785, 0.3197, 0.5052], ["O", 0.4046, 0.413, 0.4427], ["O", 0.6782, 0.4018, 0.9306], ["Ge", 0.7703, 0.0919, 0.6114], ["O", 0.796, 0.4868, 0.6057], ["O", 0.6001, 0.5289, 0.5528], ["O", 0.0306, 0.3731, 0.6033], ["O", 0.4327, 0.7755, 0.8861], ["Ge", 0.8967, 0.1318, 0.923], ["O", 0.5758, 0.7951, 0.8154], ["O", 0.1542, 0.5719, 0.7573], ["O", 0.4541, 0.7151, 0.6003], ["O", 0.3502, 0.9537, 0.4378], ["Ge", 0.3244, 0.3374, 0.9241], ["Ge", 0.658, 0.9673, 0.5376], ["O", 0.8314, 0.6955, 0.6622], ["O", 0.8903, 0.1782, 0.5962], ["Ge", 0.2155, 0.6273, 0.4842], ["Ge", 0.268, 0.173, 0.5815], ["O", 0.9382, 0.1043, 0.8734], ["Ge", 0.0153, 0.2302, 0.6225], ["O", 0.8287, 0.3079, 0.8224], ["O", 0.011, 0.2403, 0.6742], ["Ge", 0.3845, 0.971, 0.7677], ["O", 0.7849, 0.0962, 0.7443], ["O", 0.4606, 0.3055, 0.9516], ["O", 0.1429, 0.7325, 0.5099], ["Ge", 0.5562, 0.7367, 0.9148], ["Ge", 0.8857, 0.9998, 0.7713], ["O", 0.5512, 0.7327, 0.6762], ["In", 0.6284, 0.9531, 0.7899], ["O", 0.0828, 0.6851, 0.6755]]}, "structure_after_r2scan": {"lattice_angstrom": [[11.355, 0.0, 0.0], [0.0, 11.355, 0.0], [0.0, 0.0, 33.567]], "sites_fractional": [["Ga", 0.0389, 0.0027, 0.4299], ["In", 0.2989, 0.266, 0.4279], ["Ga", 0.018, 0.5193, 0.4194], ["In", 0.2799, 0.7858, 0.415], ["Ga", 0.5069, 0.9775, 0.4267], ["In", 0.7445, 0.2243, 0.4295], ["Ga", 0.503, 0.4957, 0.411], ["In", 0.685, 0.723, 0.4405], ["P", 0.127, 0.3661, 0.3847], ["P", 0.3994, 0.129, 0.3787], ["P", 0.1183, 0.8806, 0.3785], ["P", 0.3924, 0.6337, 0.3746], ["P", 0.6313, 0.3627, 0.3799], ["P", 0.9019, 0.1245, 0.3865], ["P", 0.6264, 0.8656, 0.3809], ["P", 0.8829, 0.639, 0.3839], ["Ga", 0.0034, 0.2512, 0.3409], ["In", 0.2561, 0.0093, 0.3387], ["Ga", 0.9972, 0.7518, 0.3395], ["In", 0.2481, 0.4994, 0.3395], ["Ga", 0.5053, 0.253, 0.3374], ["In", 0.7607, 0.0044, 0.3417], ["Ga", 0.5079, 0.7564, 0.3359], ["In", 0.7586, 0.5066, 0.3404], ["P", 0.1144, 0.125, 0.296], ["P", 0.3856, 0.375, 0.296], ["P", 0.1144, 0.625, 0.296], ["P", 0.3856, 0.875, 0.296], ["P", 0.6144, 0.125, 0.296], ["P", 0.8856, 0.375, 0.296], ["P", 0.6144, 0.625, 0.296], ["P", 0.8856, 0.875, 0.296], ["Ga", 0.0, 0.0, 0.2537], ["In", 0.25, 0.25, 0.2537], ["Ga", 0.0, 0.5, 0.2537], ["In", 0.25, 0.75, 0.2537], ["Ga", 0.5, 0.0, 0.2537], ["In", 0.75, 0.25, 0.2537], ["Ga", 0.5, 0.5, 0.2537], ["In", 0.75, 0.75, 0.2537], ["P", 0.1144, 0.375, 0.2114], ["P", 0.3856, 0.125, 0.2114], ["P", 0.1144, 0.875, 0.2114], ["P", 0.3856, 0.625, 0.2114], ["P", 0.6144, 0.375, 0.2114], ["P", 0.8856, 0.125, 0.2114], ["P", 0.6144, 0.875, 0.2114], ["P", 0.8856, 0.625, 0.2114], ["Ga", 0.0, 0.25, 0.1691], ["In", 0.25, 0.0, 0.1691], ["Ga", 0.0, 0.75, 0.1691], ["In", 0.25, 0.5, 0.1691], ["Ga", 0.5, 0.25, 0.1691], ["In", 0.75, 0.0, 0.1691], ["Ga", 0.5, 0.75, 0.1691], ["In", 0.75, 0.5, 0.1691], ["P", 0.1144, 0.125, 0.1269], ["P", 0.3856, 0.375, 0.1269], ["P", 0.1144, 0.625, 0.1269], ["P", 0.3856, 0.875, 0.1269], ["P", 0.6144, 0.125, 0.1269], ["P", 0.8856, 0.375, 0.1269], ["P", 0.6144, 0.625, 0.1269], ["P", 0.8856, 0.875, 0.1269], ["Ga", 0.9957, 0.0046, 0.0842], ["In", 0.2458, 0.2522, 0.0818], ["Ga", 0.9945, 0.4991, 0.0848], ["In", 0.2413, 0.7569, 0.0844], ["Ga", 0.496, 0.0027, 0.0836], ["In", 0.7417, 0.2596, 0.0835], ["Ga", 0.4921, 0.5035, 0.0856], ["In", 0.7481, 0.755, 0.0845], ["P", 0.105, 0.3785, 0.0404], ["P", 0.3705, 0.1116, 0.0388], ["P", 0.0982, 0.8741, 0.0421], ["P", 0.3717, 0.6195, 0.0443], ["P", 0.6007, 0.3853, 0.0408], ["P", 0.8734, 0.127, 0.0428], ["P", 0.6125, 0.8791, 0.0412], ["P", 0.8653, 0.6108, 0.0453], ["Ga", 0.9657, 0.2709, 0.0009], ["In", 0.2592, 0.9455, 0.9959], ["Ga", 0.9831, 0.7273, 0.0037], ["In", 0.2105, 0.5355, 0.9984], ["Ga", 0.496, 0.2386, 0.0043], ["In", 0.7322, 0.0161, 0.997], ["Ga", 0.4834, 0.7489, 0.0055], ["In", 0.7098, 0.5256, 0.9934], ["Ge", 0.2485, 0.0481, 0.9061], ["O", 0.0838, 0.5157, 0.5539], ["O", 0.114, 0.2465, 0.8456], ["O", 0.3938, 0.845, 0.9772], ["O", 0.7975, 0.7267, 0.487], ["In", 0.7581, 0.1466, 0.8454], ["O", 0.9224, 0.4568, 0.457], ["O", 0.5643, 0.8311, 0.5415], ["O", 0.8232, 0.9936, 0.9397], ["O", 0.8334, 0.2388, 0.4824], ["O", 0.2428, 0.197, 0.9221], ["Ge", 0.9421, 0.6195, 0.6936], ["Ge", 0.4479, 0.7938, 0.6455], ["O", 0.3437, 0.6494, 0.8169], ["O", 0.3404, 0.9045, 0.517], ["O", 0.4553, 0.6592, 0.5251], ["O", 0.7826, 0.2823, 0.7028], ["O", 0.8523, 0.7718, 0.8871], ["Ge", 0.8059, 0.8338, 0.9321], ["O", 0.4903, 0.9405, 0.6353], ["Ge", 0.7733, 0.6543, 0.8639], ["O", 0.243, 0.0077, 0.7569], ["O", 0.4012, 0.029, 0.8978], ["O", 0.8041, 0.6611, 0.8138], ["O", 0.8198, 0.5821, 0.9477], ["O", 0.1538, 0.0686, 0.4627], ["O", 0.7625, 0.8543, 0.7586], ["Ge", 0.8377, 0.4379, 0.9297], ["O", 0.1473, 0.6007, 0.439], ["O", 0.585, 0.5696, 0.4518], ["Ge", 0.4383, 0.7978, 0.4994], ["In", 0.0543, 0.7552, 0.5634], ["O", 0.627, 0.1555, 0.6109], ["O", 0.5747, 0.1279, 0.6882], ["Ge", 0.2782, 0.6431, 0.7693], ["O", 0.8594, 0.8083, 0.9795], ["O", 0.2393, 0.0868, 0.541], ["O", 0.249, 0.4329, 0.9518], ["O", 0.5918, 0.1163, 0.4496], ["O", 0.9977, 0.0812, 0.7949], ["O", 0.3229, 0.3793, 0.8755], ["Ge", 0.1725, 0.3995, 0.537], ["O", 0.7944, 0.9861, 0.8176], ["O", 0.124, 0.9133, 0.6897], ["O", 0.8325, 0.5117, 0.8735], ["Ge", 0.9484, 0.4744, 0.5793], ["Ge", 0.686, 0.3911, 0.5688], ["O", 0.9911, 0.8863, 0.7559], ["Ge", 0.7962, 0.633, 0.6171], ["O", 0.5486, 0.0746, 0.5325], ["O", 0.3117, 0.7738, 0.6685], ["O", 0.5989, 0.0541, 0.8461], ["O", 0.1819, 0.9681, 0.9424], ["Ge", 0.103, 0.4259, 0.7808], ["O", 0.7954, 0.0471, 0.6626], ["Ge", 0.6169, 0.2584, 0.93], ["O", 0.6902, 0.7148, 0.5943], ["O", 0.6389, 0.6393, 0.7484], ["Ge", 0.2631, 0.2912, 0.8379], ["O", 0.1039, 0.6629, 0.9781], ["O", 0.371, 0.163, 0.4805], ["Ge", 0.1385, 0.9016, 0.7414], ["O", 0.6504, 0.8418, 0.9307], ["Ge", 0.432, 0.7629, 0.8388], ["O", 0.557, 0.6492, 0.9669], ["Ge", 0.916, 0.3942, 0.8508], ["O", 0.5414, 0.8396, 0.4627], ["O", 0.0243, 0.4665, 0.8237], ["Ge", 0.9263, 0.3533, 0.4944], ["O", 0.0084, 0.3428, 0.7504], ["O", 0.1375, 0.1463, 0.6126], ["O", 0.3365, 0.7039, 0.4674], ["O", 0.7375, 0.9636, 0.5826], ["O", 0.5408, 0.2439, 0.8846], ["Ge", 0.9308, 0.3322, 0.7053], ["O", 0.4683, 0.8358, 0.7498], ["Ge", 0.5091, 0.7006, 0.7288], ["Ge", 0.5247, 0.1754, 0.4938], ["O", 0.2689, 0.3191, 0.5665], ["O", 0.9391, 0.3483, 0.9015], ["O", 0.241, 0.3635, 0.7927], ["Ge", 0.7712, 0.7015, 0.765], ["O", 0.6376, 0.6274, 0.8858], ["O", 0.2223, 0.7816, 0.7572], ["Ge", 0.0588, 0.1027, 0.8414], ["O", 0.7471, 0.9658, 0.4987], ["O", 0.935, 0.6311, 0.591], ["In", 0.4847, 0.4857, 0.4987], ["O", 0.8958, 0.6381, 0.7424], ["Ge", 0.5116, 0.0935, 0.6398], ["O", 0.1384, 0.8198, 0.6105], ["Ge", 0.5591, 0.6814, 0.5669], ["O", 0.2713, 0.49, 0.5077], ["Ge", 0.4706, 0.1199, 0.8628], ["O", 0.384, 0.1573, 0.6179], ["O", 0.7552, 0.1919, 0.9087], ["O", 0.1676, 0.015, 0.8621], ["O", 0.9939, 0.1682, 0.9587], ["Ge", 0.7298, 0.1341, 0.7003], ["O", 0.3608, 0.1736, 0.8306], ["O", 0.8615, 0.4181, 0.5387], ["Ge", 0.8664, 0.8623, 0.4957], ["O", 0.3609, 0.8947, 0.8235], ["Ge", 0.16, 0.7925, 0.6598], ["O", 0.9403, 0.8712, 0.5401], ["O", 0.8611, 0.375, 0.9794], ["O", 0.9381, 0.4695, 0.6818], ["O", 0.9356, 0.9027, 0.4517], ["Ge", 0.2798, 0.0298, 0.4917], ["O", 0.5619, 0.3179, 0.5062], ["O", 0.6212, 0.1648, 0.9746], ["O", 0.4942, 0.0466, 0.7737], ["O", 0.3916, 0.6027, 0.7361], ["O", 0.0757, 0.3158, 0.5069], ["O", 0.4045, 0.4096, 0.4446], ["O", 0.6788, 0.4003, 0.9341], ["Ge", 0.7652, 0.0839, 0.6131], ["O", 0.7918, 0.4777, 0.6069], ["O", 0.5977, 0.5247, 0.5538], ["O", 0.0239, 0.3666, 0.606], ["O", 0.4301, 0.745, 0.8918], ["Ge", 0.8935, 0.1294, 0.9237], ["O", 0.5788, 0.7795, 0.8248], ["O", 0.1532, 0.5569, 0.7597], ["O", 0.4492, 0.7052, 0.6029], ["O", 0.3488, 0.9508, 0.4405], ["Ge", 0.3214, 0.3293, 0.9256], ["Ge", 0.6529, 0.9607, 0.5391], ["O", 0.8275, 0.6823, 0.6644], ["O", 0.8843, 0.1711, 0.5982], ["Ge", 0.2117, 0.6228, 0.4857], ["Ge", 0.264, 0.1683, 0.5836], ["O", 0.9349, 0.0969, 0.8746], ["Ge", 0.0099, 0.2228, 0.624], ["O", 0.8285, 0.2982, 0.8245], ["O", 0.005, 0.2278, 0.6758], ["Ge", 0.3778, 0.949, 0.7741], ["O", 0.786, 0.0798, 0.7453], ["O", 0.4593, 0.3027, 0.9531], ["O", 0.1385, 0.7258, 0.5121], ["Ge", 0.5601, 0.7187, 0.9188], ["Ge", 0.8809, 0.9828, 0.7737], ["O", 0.5459, 0.7276, 0.679], ["In", 0.6232, 0.9333, 0.7951], ["O", 0.0804, 0.6703, 0.6792]]}, "definitions": "The barrier for holes is the channel's valence edge less the insulator's, and that for electrons is the insulator's conduction edge less the channel's. By our own rule, the glass's valence edge passes over one filled level for every 20 anions, which in oxides usually puts it 0.2 to 0.7 eV under the highest, and with nitrogen can put it further. Its conduction edge passes over up to as many empty levels that are spread over fewer than ten atoms.", "run_times": ["r²SCAN and HSE06 on the channel's crystal in our DFT code (8 atoms): 85 s on 16 vCPUs (Intel Xeon).", "melt, quench and vibrations of the glass with PET-MAD, 6 runs (115 atoms): 875 to 4,370 s each on 4 vCPUs (AMD EPYC, Intel Xeon).", "r²SCAN relaxation of the glass in our DFT code, 6 runs (115 atoms): 143 to 921 s each on 16 vCPUs (AMD EPYC, Intel Xeon).", "levels of the glass in our DFT code, once with HSE06 and twice with dielectric-dependent PBE0, 6 runs (115 atoms): 534 to 955 s each on 16 vCPUs (AMD EPYC, Intel Xeon).", "melt and quench of the insulator on the channel with PET-MAD, 10 runs (233 atoms): 832 to 1,341 s each on 16 vCPUs (AMD EPYC, Intel Xeon).", "r²SCAN relaxation of the stack in our DFT code, 10 runs (233 atoms): 201 to 411 s each on 16 vCPUs (AMD EPYC, Intel Xeon)."]}